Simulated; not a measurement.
{"formula": "MgHfPd2Sb2", "space_group": "I-42d", "property": "Bader charges", "method": {"name": "r²SCAN, with Bader's analysis of the density", "program": "our DFT code", "known_error": "In our tests on over 100 crystals, our DFT code's and VASP's mean charges of an element differed by 0.01 e in the median, and by about 0.3 e at most, in perchlorates, where our DFT code's match a calculation with all the electrons."}, "notes": ["A Bader charge is not an oxidation state: in a salt it's usually smaller, and in an alloy it also counts how the atoms share the space.", "Our own script averages the atoms' charges, and gives any maximum of the density on a bond between two like atoms of a non-metal or metalloid to those atoms.", "The values leave out spin–orbit coupling."], "caution": "The crystal's structure or ground state is in some doubt; see the notes after the results.", "structure": {"cell": {"a": 6.309, "c": 12.7}, "sites": [["Mg", "4a", 0, 0, 0], ["Hf", "4b", 0, 0, 0.5], ["Pd", "8d", 0.2601, 0.25, 0.125], ["Sb", "8c", 0, 0, 0.2469]], "relaxed_in": "r²SCAN", "starting_structure": "a calculated one from the Open Quantum Materials Database"}, "values": {"mean_charges_e": {"Mg": 1.63, "Hf": 1.75, "Pd": -1.24, "Sb": -0.45}, "mean_basin_volumes_Å3": {"Mg": 6.4, "Hf": 15.1, "Pd": 23.4, "Sb": 29.0}}, "ground_state": {"method": "r²SCAN", "program": "our DFT code", "energy_above_hull_meV_per_atom": 0, "magnetic_order": "none"}, "notes_on_the_results": {"notes": ["The remaining notes are on the crystal's structure and ground state.", "Without spin–orbit coupling, a narrow gap in r²SCAN of a compound of Sb, Te, Hg or Tl can be too wide as well as too narrow."]}, "run_times": {"this_property": ["Our DFT code, r²SCAN single point with Bader charges (12 atoms, 147 k-points): 20 s on 4 vCPUs (AMD EPYC)."]}}